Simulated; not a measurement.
{"formula": "RbLiYI5", "space_group": "C2/c", "property": "orbital make-up of the electronic states", "method": {"name": "r²SCAN+rVV10, with Löwdin's projections of the states", "program": "our DFT code", "known_error": "In our tests on 61 crystals, our DFT code and VASP agreed within 0.05 eV on a centre and 1 point on a share nine times in ten, but another choice of orbitals often changes a share by 10 to 60% of itself, and typically moves a centre by 0.1 eV, or by 0.3 for an early metal's d and 0.7 for a metal's p."}, "notes": ["Our DFT code projects the states on free atoms' orbitals, made orthogonal by Löwdin's method, and our own script averages over energy, so counts and shares are approximate.", "A shell's centre is the mean energy of the middle 80% of its filled states, over all its element's atoms, and its marks are the means around their 10% and 90% points. Its count includes its share of the bonds, so a formally empty shell has one too.", "Energies are from the valence-band top, and states are counted down to −17 eV. A shell may have gaps between its marks, so its centre is a mean and needn't be a level. Weight in a distant band can pull a mark far out, and the centre too.", "The shares of the highest filled and the lowest empty state are means over any states that are degenerate with them. Those within 0.3 eV can differ, since a flatter band nearby can outweigh that state.", "The rest of the states lies in shells that aren't named, such as most elements' outer s, or in no orbital, as between the atoms. Most metals' empty p shells aren't projected on, so their neighbours' counts and shares take in part of that weight.", "The d shell of Y is wide enough to take in part of the neighbours' states, so its weight in the filled states can be too high.", "These states are calculated without spin–orbit coupling, which would split I 5p and Rb 4p.", "The remaining notes are on the crystal's structure and ground state.", "The gap of a halide in r²SCAN+rVV10 is typically 25 to 35% too narrow, by our tests.", "With spin–orbit coupling a gap in r²SCAN+rVV10 is usually too narrow, so it needn't be nearer the real one than the gap without."], "structure": {"cell": {"a": 9.769, "b": 13.352, "c": 11.028, "beta": 110.32}, "sites": [["Rb", "4e", 0, 0.3668, 0.25], ["Li", "4e", 0, 0.6859, 0.25], ["Y", "4a", 0, 0, 0], ["I", "4e", 0, 0.092, 0.25], ["I", "8f", 0.1243, 0.199, 0.6148], ["I", "8f", 0.193, 0.4241, 0.9553]], "relaxed_in": "r²SCAN+rVV10", "starting_structure": "a calculated one from the Alexandria database"}, "values": {"filled_shells": {"Rb 4p": {"electrons_per_atom": 6.0, "centre_eV": -9.74, "lower_mark_eV": -9.8, "upper_mark_eV": -9.7}, "Y 4d": {"electrons_per_atom": 1.7, "centre_eV": null, "lower_mark_eV": null, "upper_mark_eV": -0.8}, "I 5p": {"electrons_per_atom": 5.5, "centre_eV": -1.12, "lower_mark_eV": -2.2, "upper_mark_eV": -0.2}}, "shares_within_0.3_eV_of_the_valence_band_top_percent": {"I 5p": 98, "Y 4d": 1, "the rest": 1}, "shares_within_0.3_eV_of_the_conduction_band_bottom_percent": {"Y 4d": 85, "I 5p": 7, "the rest": 8}, "shares_of_the_highest_filled_state_percent": {"I 5p": 99, "the rest": 1}, "shares_of_the_lowest_empty_state_percent": {"Y 4d": 87, "I 5p": 4, "the rest": 9}}, "ground_state": {"method": "r²SCAN+rVV10", "program": "our DFT code", "energy_above_hull_meV_per_atom": 38, "magnetic_order": "none"}, "notes_on_the_results": {"notes": ["Part of Y 4d lies far down, among the s bands, which pull its lower mark down to −9.7 eV, and can pull its centre too, which comes out at −2.31 eV, so neither is given as a value.", "The highest energy at which Rb 4p holds most of the states is −9.64 eV, and the next band begins 6.50 eV above that."]}, "run_times": {"this_property": ["Our DFT code, r²SCAN+rVV10 single point with density of states (16 atoms, 48 k-points, 384-point k-mesh for the density of states): 96 s on 16 vCPUs (Intel Xeon)."]}}